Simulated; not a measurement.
{"step": "RuCl2(CO)3* → RuCl(CO)3* + Cl*", "covered_by": "CH3*, 4 in the cell, or 3.9 a nm²", "face": "Ru(0001)", "about": "Part of a network of reactions for the thermal atomic layer deposition of Ru on itself. The slab was cut from the crystal at rev-vdW-DF2's lattice (a = 2.711, c = 4.276 Å), and is 6.4 Å thick, with its lowest 50% of atoms held. In rev-vdW-DF2's tests of this slab with Cl, CO and an adatom, a finer k-mesh than the energies' moved an energy of adsorption by up to 0.01 eV (0.5%), a wider cell (where the site was the same) by 0.01 eV (0.6%), and more held layers by 0.07 eV (3.3%), where the percentages are of those energies' mean size.", "method": "Plane-wave PAW DFT in our DFT code. rev-vdW-DF2 made the structures and vibrations, from starts that learned potentials proposed, and r²SCAN+rVV10, optB88-vdW and RPBE are single points on those structures. optB88-vdW is close kin to rev-vdW-DF2, so their agreement shows little. RPBE has no dispersion, so it binds large fragments too weakly, to the slab and to each other. A star marks what is adsorbed. Energies are electronic, with no zero-point energy unless they say so. PET-MAD ran with D3 dispersion. The slab is Ru64, with its lowest 32 atoms held, in a cell of 1.02 nm² by 25 Å, with a dipole correction. Its k-mesh is 2×2 shifted for structures and 3×3 shifted for energies, which are extrapolated from a Gaussian smearing of 0.2 eV. Each energy had a search for lower electronic states. rev-vdW-DF2's also tested for a magnet, and the other methods have spin only where it found one. In a bond or a structure the slab's atoms are marked (s) and the layer's (l), and z is from the slab's highest atom under the layer alone. Atoms count as bonded within 1.22 times the sum of their covalent radii plus 0.1 Å, and hollows of different stacking aren't told apart. Wavenumbers are with the slab held still, so by the reduced mass the stretch of a bond to one of its atoms is too low, by up to about half where that atom is much the lighter. The layer is held still too, so the stretch of a heavy atom's bond to one of its light atoms can be several times too low. The layer's copies are spectators, and whatever the equation names is added to them. Every structure has that same count, which stay whole on the slab but are arranged anew, and its energy is taken against the layer alone, as its own search arranged it, which needn't be the lowest way. What is added can squeeze the spectators into the rest of a small cell, which can cost more than on a wide face at this coverage. Only a metal atom that is added, bare or in a complex, may bond to spectators, and not if one of its ligands is their like. Any other bond to one counts as another species, and so as another step. Whether such a layer would form, or last at a process's temperature, isn't tested here. Each reactant and product is at its lowest found, in a cell of its own with the whole layer. But RuCl2(CO)3* was sought by landing the free molecule, so a lower form may lie behind a barrier. A path may pass through such a form, and the values still count from the given one.", "the_layer_alone_in_rev-vdW-DF2": {"copies_by_their_bonds": {"C to 3 Ru": 4}}, "search": "The learned potential PET-MAD began 18 scans and 40 guesses with the bonds half made, tried tops in 64 further arrangements of the spectators, and refined the lowest. DFT tried 3 of its lowest paths, and a lower one may exist. Moves between sites, of the spectators too, are taken to be faster than the step.", "known_errors": ["Against 15 barriers of small molecules on Ru, Rh, Ir and NiAl, derived from measurements (three are those of functionals that match molecular beams, one of them RPBE), the mean absolute error was 0.41 eV (46% of the mean size) in rev-vdW-DF2, 0.50 (55%) in r²SCAN+rVV10, 0.35 (39%) in optB88-vdW and 0.16 (18%) in RPBE. On average rev-vdW-DF2 put the 7 from the gas 0.56 eV (77%) too low, the 5 splittings on the surface 0.29 eV (31%) too low and the 3 recombinations 0.28 eV (22%) too high. In rev-vdW-DF2, 29 differences between them of over 0.2 eV (0.87 on average) were 58% off, and 86% had the right sign. So rev-vdW-DF2 missed our pass mark (0.2 eV and 25%, with differences under 50% off and 85% right in sign). RPBE met it. Trends between faces are barely tested. No measured case had a halogen, a precursor or a large ligand, or was on Mo or a silicide.", "In all 26 whole reactions that were checked against tabulated enthalpies (of metal halides, carbonyls and RuO₄), all four methods put the way from the gaseous precursor to the film too far uphill, by a mean 1.6 to 1.9 eV a molecule (47% to 57% of the mean size). Their spread doesn't show this error, and how it's shared among the steps is unknown.", "That check is of clean faces. Among spectators only two values were checked, water's binding among O on Ru and CO's barrier to burning among O on Rh (with 0.44 of a layer, against the measured 0.5), and the mean absolute error was 0.18 eV (20% of the mean size) in rev-vdW-DF2, 0.33 (37%) in r²SCAN+rVV10, 0.18 (21%) in optB88-vdW and 0.27 (30%) in RPBE. These are too few for a pass.", "A lower arrangement may exist. A fragment that is no step's reactant has seldom had such a start.", "Of 161 random states and tops on covered faces, a search twice as long from another seed found one lower by over 0.1 eV for 29 (18%), by 1.12 eV at most, and only a higher one for 25. It found one for 1 of the 2 that had none.", "In 14 random cases with no spin in the narrower cells, VASP's r²SCAN+rVV10 gave the saddles' heights over their two ends within 0.008 eV of this program's on average (1.0% of their mean size), and 0.04 eV at worst."], "outcome": "The top is a saddle that was converged on DFT's forces, with a negative curvature along its mode. DFT relaxations from its two sides gave the structures before and after it. Those could stop at 0.05 eV/Å, so either may be a shelf and no true minimum. The Ru–Cl distance is already 2.84 Å in the minimum before this saddle, which is past what counts as a bond. DFT also followed that first stretch, and its top lies 0.05 eV lower in rev-vdW-DF2, though that is no converged saddle.", "top_above_the_reactants_eV": {"covered": {"rev-vdW-DF2": 0.08, "r²SCAN+rVV10": 0.11, "optB88-vdW": 0.11, "RPBE": 0.16, "range": "0.08 eV, 70% of their mean size (0.03 eV without RPBE)"}, "clean": {"rev-vdW-DF2": 0.03, "r²SCAN+rVV10": 0.02, "optB88-vdW": 0.03, "RPBE": 0.01}}, "top_above_the_free_molecule_eV": {"covered": {"rev-vdW-DF2": -4.29, "r²SCAN+rVV10": -4.74, "optB88-vdW": -4.38, "RPBE": -1.78, "range": "2.96 eV, 78% of their mean size (0.45 eV without RPBE)", "signs": "agree"}, "clean": {"rev-vdW-DF2": -4.81, "r²SCAN+rVV10": -5.35, "optB88-vdW": -4.71, "RPBE": -2.68}}, "rise_of_the_top_from_the_clean_face_eV": {"rev-vdW-DF2": 0.51, "r²SCAN+rVV10": 0.61, "optB88-vdW": 0.34, "RPBE": 0.9, "range": "0.56 eV, 95% of their mean size (0.27 eV without RPBE)", "signs": "agree"}, "entrance": "PET-MAD pressed the molecule through the layer onto the slab and lifted it off in several ways, and DFT relaxed only the highest point of the lowest one or two, with the height of its centre held and springs that keep its bonds from stretching far, which can raise it. A point whose layer then moved by over 0.8 Å is passed over, so the easiest way in may be lower. It lay 4.5 Å from the slab, and at -0.57 eV against the free molecule in rev-vdW-DF2. So no clear barrier over the gas was seen, but the potential may hide one further in.", "rates": {"about": "By transition-state theory, at kT/h over the highest in free energy of the top and the two sides, with no tunnelling, diffusion or count of equivalent paths. Where two fragments meet, a constant is per site, and is to be multiplied by both coverages. The adsorbate's atoms vibrate harmonically on a rigid slab, with imaginary modes and those under 50 cm⁻¹ raised to that, which understates the entropy of what is loosely bound. They leave out the layer's own vibrations and the entropy of its arrangements. The products apart have no energy here, so no rise to them is counted.", "°C": [200, 300, 400], "forward": {"rev-vdW-DF2_zero_point_change_to_the_top_eV": -0.01, "rev-vdW-DF2_prefactor_over_the_top_at_300_°C_per_s": "1.3e+12", "log10_rate_constant_per_s": {"rev-vdW-DF2": [11.4, 11.5, 11.6], "r²SCAN+rVV10": [11.0, 11.2, 11.3], "optB88-vdW": [10.9, 11.2, 11.3], "RPBE": [10.4, 10.7, 10.9], "range": [1.0, 0.8, 0.7], "range_without_RPBE": [0.5, 0.3, 0.3]}}, "from_the_gas": {"about": "Of an ideal gas that is trapped at every collision, and then either leaves or takes this step, on 15 sites a nm². It assumes a free way to where the path begins, which may be a ready hole in the layer, so the real chance may be orders of magnitude lower.", "collisions_per_site_and_s_at_10_Pa": [5000.0, 4600.0, 4200.0], "log10_chance_per_collision_if_the_way_in_is_free": {"rev-vdW-DF2": [0.0, 0.0, 0.0], "r²SCAN+rVV10": [0.0, 0.0, 0.0], "optB88-vdW": [0.0, 0.0, 0.0], "RPBE": [0.0, 0.0, 0.0], "range": [0.0, 0.0, 0.0], "range_without_RPBE": [0.0, 0.0, 0.0]}}}, "in_rev-vdW-DF2": {"apart": {"RuCl2(CO)3*": "Ru to 3 Ru; C to 1 Ru (×2); Cl to 3 Ru; Cl to 1 Ru"}, "along_the_path": {"before": {"eV_against_the_top_on_the_structures_mesh": -0.05, "parting_Ru1–Cl9_Å": 2.84, "bonded": "Ru to 3 Ru; C to 1 Ru (×2); Cl to 1 Ru; Cl to 2 Ru"}, "top": {"eV_against_the_top_on_the_structures_mesh": 0.0, "parting_Ru1–Cl9_Å": 3.31, "bonded": "Ru to 3 Ru; C to 1 Ru (×2); Cl to 1 Ru; Cl to 2 Ru"}, "after": {"eV_against_the_top_on_the_structures_mesh": -0.01, "parting_Ru1–Cl9_Å": 3.52, "bonded": "Ru to 3 Ru; C to 1 Ru (×2); Cl to 1 Ru; Cl to 2 Ru"}}, "at_the_top": {"bonds_to_the_slab_Å": {"Ru1–Ru(s)": [2.55, 2.7, 2.75], "C2–Ru(s)": [2.0], "C6–Ru(s)": [2.04], "Cl8–Ru(s)": [2.45], "Cl9–Ru(s)": [2.46, 2.47]}, "own_bonds_Å": {"Ru1–C2": 2.02, "C2–O3": 1.19, "Ru1–C4": 1.95, "C4–O5": 1.15, "Ru1–C6": 2.06, "C6–O7": 1.19, "Ru1–Cl8": 2.49}, "bader_charge_e": -1.3, "bader_charges_e": {"Ru1": 0.57, "C2": 0.72, "O3": -1.11, "C4": 0.95, "O5": -1.09, "C6": 0.7, "O7": -1.12, "Cl8": -0.47, "Cl9": -0.47}, "work_function_eV": {"the_layer_alone": 4.04, "with_it": 5.24}, "wavenumbers_cm-1": "29i 50 65 92 102 108 118 132 158 170 194 215 234 238 246 288 342 377 389 412 417 436 470 500 1726 1743 1992", "to_the_nearest_spectators_Å": ["O3–H(l) 2.24", "O3–H(l) 2.47", "Cl8–H(l) 2.64"], "structure_Å": "Ru1 0.00 0.00 2.14; C2 1.94 -0.58 2.03; O3 2.64 -0.83 2.95; C4 -0.86 0.30 3.86; O5 -1.30 0.50 4.91; C6 0.37 2.02 2.15; O7 0.58 2.85 2.98; Cl8 -0.10 -2.47 2.42; Cl9 -3.22 0.74 2.04; Ru(s) 1.63 -0.49 0.05; Ru(s) 0.22 1.86 0.12; Ru(s) -1.12 -0.47 -0.09; Ru(s) 0.20 -2.81 0.01; Ru(s) -3.79 -0.46 -0.05; Ru(s) -2.51 1.85 -0.03; H(l) 4.43 0.24 2.14; H(l) 4.75 -2.05 2.52; H(l) -2.54 -3.43 2.11"}}, "doubts": ["Some of these results are doubtful; see the notes after them."], "notes_on_the_results": {"doubts": ["On PET-MAD 6 of 56 starts of RuCl2(CO)3* broke up, so it may split where it reaches the slab, as most of those starts put it in a ready hole in the layer. Its state is only the lowest that stayed whole.", "In rev-vdW-DF2 1 of 5 starts of RuCl2(CO)3* on the clean face didn't stay as they were. The lowest of those became RuCl(CO)3* + Cl*, 0.22 eV below the given state, which may be short-lived.", "On PET-MAD 61 of 112 starts of RuCl2(CO)3* on the clean face broke up, so it may split as it lands. Its state is only the lowest that stayed whole."]}, "run_times": ["a search for a fragment's layers with the learned potential PET-MAD (120 atoms): 2,572 s on 16 vCPUs (AMD EPYC).", "anneals by molecular dynamics, and relaxations with a learned potential, and not DFT (80 atoms): 113 s on one shared H100.", "relaxations with a learned potential, and not DFT (80 atoms): 1 s on one shared H100.", "rev-vdW-DF2 relaxation of a slab in our DFT code, 4 runs (80 atoms): 38 to 68 s each on 16 vCPUs (AMD EPYC).", "rev-vdW-DF2 single point on a slab in our DFT code, with a search for lower electronic states, 4 runs (80 to 89 atoms): 24 to 462 s each on 16 vCPUs (AMD EPYC).", "a search for a fragment's poses with the learned potential PET-MAD (73 atoms): 841 s on 16 vCPUs (AMD EPYC).", "a search for a step's saddles with the learned potential PET-MAD, 2 runs (73 to 89 atoms): 535 to 1,141 s each on 16 vCPUs (AMD EPYC, Intel Xeon).", "a search for a fragment's poses among spectators with the learned potential PET-MAD (89 atoms): 1,480 s on 16 vCPUs (Intel Xeon).", "rev-vdW-DF2 search for a saddle and its ends in our DFT code, with the learned potential PET-MAD choosing the steps, 2 runs (89 atoms): 748 to 1,388 s each on 16 vCPUs (AMD EPYC, Intel Xeon).", "r²SCAN+rVV10 single point on a slab in our DFT code, with a search for lower electronic states, 2 runs (80 to 89 atoms): 204 to 243 s each on 16 vCPUs (AMD EPYC).", "optB88-vdW single point on a slab in our DFT code, with a search for lower electronic states, 2 runs (80 to 89 atoms): 90 to 94 s each on 16 vCPUs (AMD EPYC, Intel Xeon).", "RPBE single point on a slab in our DFT code, with a search for lower electronic states, 2 runs (80 to 89 atoms): 68 to 82 s each on 16 vCPUs (AMD EPYC, Intel Xeon).", "rev-vdW-DF2 force constants of an adsorbate by finite differences in our DFT code, 2 runs (89 atoms): 359 to 1,420 s each on 16 vCPUs (AMD EPYC, Intel Xeon)."]}